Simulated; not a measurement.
{"material": "amorphous SiO₂/largely crystalline HfO₂ with an oxide layer of 50% Eu and 50% Zr", "family": "dipole layers between amorphous silica and largely crystalline hafnia", "design": {"dopant": "Zr", "codopant": "Eu", "share": 50}, "added_cations_1e14_per_cm2": {"Eu": 3.63, "Zr": 3.63}, "method": "Learned potentials made this structure. NEP89 quenched the two films, and PET-MAD relaxed them, and then, with every mass set to 25 u, melted the middle of the stack at 5000 K, held it at 3200 K for 4.5 ps, cooled it to 1400 K in 9 ps and then to 100 K, and relaxed it. r²SCAN in VASP at 420 eV (PAW, Γ point, dipole correction) then relaxed it for up to 12 steps, towards 0.12 eV/Å. Atoms tagged 0 stayed where the potentials put them, and those tagged 2 moved as one body. A threshold shift is the vacuum step of a blank, which is the same stack with a layer of HfO₂, less this stack's. The learned potential is poor for open 4f shells, so it melted Y in place of Eu, and only the DFT relaxation tells the two apart. There Eu is trivalent, with its 4f electrons held in the core, so their levels are left out of the gap. Our DFT code has no PAW file of Eu, Gd or Yb with 4f in the core, so VASP calculated these cells. The undoped ones are our DFT code's.", "check_against_measurements": "This method missed its check: for six elements, differences between mean shifts were 0.32 V off, where 0.25 was allowed and predicting no change gives 0.44. That supports a large change's direction, and not its size. The other quantities are unchecked. No measured shift was compared for Eu. No measured shift was compared for Zr.", "limits": "There is no silicon channel, gate metal or fixed charge, and the layer was put at the interface by hand. The potentials have no explicit long-range electrostatics. PET-MAD's energies favour large dipoles more than r²SCAN's do, so it probably exaggerates differences between layers. The slab's free faces can set its gap. The melt's height is fixed by an assumed volume for each oxide, which the added thickness mostly repeats.", "note": "This is one small glass. Its step scatters from glass to glass by 0.6 to 1.2 V, depending on the layer, so only the mean of many is a prediction. A state's shares are of its weight inside VASP's PAW spheres, and another division would give other shares.", "zero_of_the_shifts": "The blank only adds HfO₂ to HfO₂, which should shift nothing, yet its vacuum step lies 0.26 ± 0.05 V from that of the stack with no layer, for an unknown cause. So the zero of these shifts is unsure by about that much, and those from the blank were mostly more negative than the measured ones.", "threshold_shift_of_all_cells_V": {"mean": -0.274, "standard_error": 0.07, "cells": 127, "mean_from_the_stack_with_no_layer": -0.013}, "r2SCAN": {"vacuum_step_hafnia_less_silica_eV": -1.48, "slab_gap_eV": 3.716, "highest_filled_state_shares": {"Si": 0.01, "O": 0.94, "Hf": 0.01, "Zr": 0.0, "Eu": 0.04}, "lowest_empty_state_shares": {"Si": 0.01, "O": 0.1, "Hf": 0.11, "Zr": 0.74, "Eu": 0.04}, "threshold_shift_V": -0.06, "largest_force_left_eV_per_angstrom": 0.118, "dopants": {"Eu": {"effective_coordination_number": 4.93, "oxygen_bond_angstrom": 2.264, "share_of_its_oxygens_on_Si": 0.5, "share_of_its_oxygens_on_Hf": 0.33}, "Zr": {"effective_coordination_number": 5.52, "oxygen_bond_angstrom": 2.106, "share_of_its_oxygens_on_Si": 0.35, "share_of_its_oxygens_on_Hf": 0.6}}, "Si_O_Si_bridges": 39, "oxygens_on_one_Si": 18, "O_O_bonds": 0}, "structure_from_the_learned_potentials": {"cell_angstrom": [10.5, 10.5, 29.0], "elements": "Si O Si O O O O Si Si Si O Si Si O O O O O Si O O O Si Si O O Si O O Si Si O Si O O O O O Si O O Si O O O O O Si Si O O O O Si Si O O O O O O Si Si O O O O Si O Si O O O Hf Hf O Hf Hf O Hf Hf O O O O O O O O O Hf Hf Hf O O O O O O O Hf Hf Hf Hf O O O O Hf O O O Hf O O Hf O O O O O Hf O O O O O Hf O O O O Hf O Hf Hf Hf Hf O O O O O Hf O Zr Eu Zr O O O O Eu O O Zr O O Zr Eu O O O O O Eu", "tags": "1111100100001101100111010101011000010011100001010010110000011100101110112221112112112111112221111212111212121111121222121121221211121111121112211111111111111111111111", "positions_angstrom": [[6.247, 6.918, 9.497], [4.234, 3.814, 15.784], [1.51, 4.237, 10.647], [3.769, 1.362, 12.501], [7.184, 0.37, 9.775], [4.228, 0.771, 5.982], [3.615, 0.023, 8.337], [0.04, 6.778, 10.156], [8.544, 1.323, 6.098], [1.654, 8.799, 6.602], [7.317, 7.693, 6.079], [6.32, 3.353, 6.134], [7.927, 7.352, 11.731], [7.212, 3.123, 10.055], [10.498, 6.438, 8.523], [6.635, 6.538, 11.081], [7.234, 3.991, 12.563], [3.289, 8.769, 6.433], [4.272, 9.977, 6.952], [6.394, 8.505, 9.466], [0.894, 9.955, 12.785], [9.315, 4.448, 14.489], [1.027, 1.058, 5.814], [5.856, 2.951, 9.198], [3.034, 5.487, 7.999], [4.849, 1.948, 10.004], [7.544, 6.204, 6.722], [0.986, 7.833, 11.022], [8.376, 9.32, 7.962], [4.941, 1.203, 11.452], [7.548, 2.702, 11.616], [3.107, 3.1, 7.108], [0.102, 6.146, 6.944], [7.594, 2.522, 5.55], [7.888, 10.376, 5.682], [9.027, 2.188, 11.784], [9.104, 5.886, 6.415], [1.35, 9.315, 8.144], [5.844, 8.576, 18.657], [9.725, 10.493, 9.875], [0.348, 5.351, 10.849], [2.081, 4.222, 7.644], [1.308, 1.248, 7.419], [0.946, 4.78, 6.636], [2.177, 1.953, 5.035], [1.222, 3.236, 11.918], [8.712, 1.345, 7.743], [6.552, 9.639, 10.572], [7.343, 9.203, 6.682], [6.665, 4.953, 6.142], [9.844, 1.965, 14.595], [1.139, 9.95, 5.555], [5.123, 10.026, 11.244], [3.882, 5.38, 9.376], [8.544, 0.18, 8.866], [5.803, 9.532, 7.074], [6.145, 2.661, 7.613], [0.892, 7.412, 6.294], [7.179, 6.339, 8.301], [8.116, 6.847, 13.249], [1.436, 3.71, 9.091], [1.28, 8.376, 12.565], [2.012, 0.276, 8.53], [4.918, 3.121, 5.297], [2.973, 5.003, 10.676], [10.025, 1.533, 5.453], [1.885, 0.854, 9.983], [3.884, 5.063, 14.776], [5.119, 4.388, 9.211], [3.613, 2.255, 5.808], [4.627, 6.797, 9.551], [7.342, 8.894, 11.833], [2.163, 9.714, 22.116], [9.169, 8.043, 23.246], [0.43, 5.606, 21.638], [0.48, 6.307, 19.6], [9.181, 2.724, 21.042], [2.041, 2.57, 16.984], [9.178, 4.617, 22.143], [5.696, 2.641, 16.825], [3.94, 5.706, 17.835], [7.42, 6.798, 23.374], [5.71, 7.122, 17.953], [7.338, 1.121, 20.809], [5.667, 1.651, 22.82], [0.527, 1.183, 17.082], [9.133, 9.832, 18.422], [2.214, 7.183, 17.673], [2.192, 1.952, 19.001], [0.508, 3.726, 16.276], [3.91, 0.316, 22.653], [7.411, 0.315, 22.664], [5.666, 8.052, 23.239], [4.434, 9.102, 19.263], [3.939, 3.676, 20.588], [8.574, 9.448, 15.051], [3.941, 1.157, 20.796], [3.921, 9.238, 23.956], [2.192, 9.888, 18.671], [9.17, 1.647, 22.836], [0.347, 0.32, 18.951], [0.379, 5.443, 17.686], [3.819, 0.578, 18.86], [3.93, 5.61, 21.636], [3.622, 6.295, 19.677], [2.168, 1.651, 22.818], [7.656, 1.535, 16.928], [2.158, 7.144, 21.439], [9.034, 2.994, 16.121], [5.704, 1.742, 18.801], [9.05, 4.418, 17.7], [7.742, 6.184, 19.626], [2.164, 2.745, 21.04], [5.68, 4.624, 22.133], [7.57, 6.493, 15.793], [0.408, 0.313, 22.663], [5.66, 7.143, 21.434], [3.919, 6.796, 23.377], [2.469, 9.641, 15.283], [0.415, 9.233, 23.965], [7.13, 3.843, 15.829], [7.61, 0.598, 18.83], [7.409, 9.236, 23.965], [2.3, 4.469, 17.86], [2.179, 4.621, 22.135], [0.42, 6.792, 23.383], [7.421, 3.654, 20.609], [7.434, 5.608, 21.636], [0.422, 3.705, 20.575], [5.4, 9.243, 14.413], [3.837, 1.476, 16.978], [5.668, 9.716, 22.104], [7.389, 5.063, 14.142], [0.348, 8.872, 19.911], [7.397, 5.671, 17.704], [9.071, 7.931, 19.481], [5.681, 2.737, 21.07], [2.165, 8.046, 23.245], [5.156, 5.644, 13.881], [7.153, 8.914, 19.573], [0.507, 1.141, 20.842], [9.172, 7.14, 21.438], [9.163, 9.71, 22.119], [2.141, 7.959, 19.523], [5.646, 4.501, 17.931], [1.95, 7.756, 15.587], [3.767, 0.726, 14.509], [9.357, 7.522, 15.406], [0.271, 8.738, 16.263], [6.198, 9.736, 17.456], [1.948, 2.024, 14.885], [0.466, 7.671, 13.83], [0.3, 1.041, 11.322], [9.184, 7.042, 17.653], [3.63, 6.352, 15.807], [0.77, 3.545, 14.013], [9.215, 1.799, 19.173], [9.054, 7.232, 10.618], [6.769, 10.139, 15.533], [0.373, 0.074, 15.073], [0.456, 6.253, 15.894], [2.446, 4.738, 14.09], [2.842, 8.009, 12.987], [6.394, 1.61, 12.085], [5.783, 1.348, 15.193], [4.928, 7.794, 12.902]]}, "structure_after_r2SCAN": {"cell_angstrom": [10.5, 10.5, 29.0], "elements": "Si O Si O O O O Si Si Si O Si Si O O O O O Si O O O Si Si O O Si O O Si Si O Si O O O O O Si O O Si O O O O O Si Si O O O O Si Si O O O O O O Si Si O O O O Si O Si O O O Hf Hf O Hf Hf O Hf Hf O O O O O O O O O Hf Hf Hf O O O O O O O Hf Hf Hf Hf O O O O Hf O O O Hf O O Hf O O O O O Hf O O O O O Hf O O O O Hf O Hf Hf Hf Hf O O O O O Hf O Zr Eu Zr O O O O Eu O O Zr O O Zr Eu O O O O O Eu", "tags": "1111100100001101100111010101011000010011100001010010110000011100101110112221112112112111112221111212111212121111121222121121221211121111121112211111111111111111111111", "positions_angstrom": [[6.245, 6.937, 9.47], [4.36, 3.91, 15.553], [1.483, 4.327, 10.618], [3.572, 1.407, 12.288], [7.162, 0.41, 9.726], [4.228, 0.771, 5.982], [3.615, 0.023, 8.337], [0.082, 6.868, 10.103], [8.544, 1.323, 6.098], [1.654, 8.799, 6.602], [7.317, 7.693, 6.079], [6.32, 3.353, 6.134], [7.98, 7.454, 11.638], [7.169, 3.134, 10.034], [10.498, 6.438, 8.523], [6.726, 6.566, 11.016], [7.222, 3.983, 12.518], [3.289, 8.769, 6.433], [4.272, 9.977, 6.952], [6.362, 8.526, 9.422], [1.004, 9.977, 12.676], [9.385, 4.585, 14.351], [1.027, 1.058, 5.814], [5.83, 2.992, 9.161], [3.034, 5.487, 7.999], [4.77, 1.99, 9.87], [7.544, 6.204, 6.722], [1.118, 7.901, 10.867], [8.376, 9.32, 7.962], [4.787, 1.234, 11.3], [7.439, 2.672, 11.588], [3.107, 3.1, 7.108], [0.102, 6.146, 6.944], [7.594, 2.522, 5.55], [7.888, 10.376, 5.682], [8.863, 2.046, 11.775], [9.104, 5.886, 6.415], [1.35, 9.315, 8.144], [5.966, 8.677, 18.405], [9.724, 10.471, 9.87], [0.342, 5.457, 10.854], [2.081, 4.222, 7.644], [1.308, 1.248, 7.419], [0.946, 4.78, 6.636], [2.177, 1.953, 5.035], [1.172, 3.326, 11.865], [8.712, 1.345, 7.743], [6.495, 9.69, 10.495], [7.343, 9.203, 6.682], [6.665, 4.953, 6.142], [9.948, 2.126, 14.424], [1.139, 9.95, 5.555], [5.045, 10.062, 11.13], [3.882, 5.416, 9.374], [8.544, 0.18, 8.866], [5.803, 9.532, 7.074], [6.145, 2.661, 7.613], [0.892, 7.412, 6.294], [7.179, 6.339, 8.301], [8.2, 6.922, 13.133], [1.402, 3.756, 9.086], [1.351, 8.407, 12.418], [2.012, 0.276, 8.53], [4.918, 3.121, 5.297], [2.963, 5.046, 10.662], [10.025, 1.533, 5.453], [1.904, 0.894, 9.96], [4.004, 5.155, 14.553], [5.138, 4.452, 9.195], [3.613, 2.255, 5.808], [4.622, 6.831, 9.59], [7.282, 8.954, 11.767], [2.298, 9.819, 21.806], [9.304, 8.148, 22.937], [0.565, 5.711, 21.328], [0.611, 6.398, 19.326], [9.316, 2.833, 20.748], [2.152, 2.683, 16.781], [9.314, 4.721, 21.834], [5.797, 2.749, 16.602], [4.057, 5.814, 17.574], [7.555, 6.902, 23.064], [5.83, 7.228, 17.699], [7.483, 1.233, 20.523], [5.803, 1.755, 22.511], [0.669, 1.274, 16.884], [9.254, 9.934, 18.167], [2.36, 7.291, 17.406], [2.341, 2.06, 18.764], [0.574, 3.802, 16.159], [4.045, 0.42, 22.344], [7.547, 0.419, 22.355], [5.802, 8.156, 22.93], [4.552, 9.208, 19.005], [4.075, 3.783, 20.307], [8.691, 9.514, 14.842], [4.079, 1.266, 20.515], [4.057, 9.342, 23.647], [2.324, 10.008, 18.433], [9.305, 1.751, 22.527], [0.472, 0.398, 18.702], [0.475, 5.53, 17.452], [3.946, 0.678, 18.601], [4.065, 5.714, 21.327], [3.755, 6.413, 19.399], [2.304, 1.755, 22.509], [7.777, 1.624, 16.685], [2.294, 7.249, 21.13], [9.116, 3.101, 15.956], [5.835, 1.851, 18.555], [9.137, 4.533, 17.493], [7.858, 6.302, 19.356], [2.302, 2.86, 20.756], [5.815, 4.728, 21.824], [7.631, 6.588, 15.603], [0.544, 0.417, 22.354], [5.795, 7.248, 21.124], [4.055, 6.9, 23.067], [2.568, 9.709, 15.141], [0.55, 9.337, 23.655], [7.227, 3.971, 15.685], [7.744, 0.7, 18.564], [7.544, 9.34, 23.655], [2.433, 4.586, 17.596], [2.314, 4.725, 21.825], [0.555, 6.897, 23.074], [7.556, 3.761, 20.314], [7.57, 5.712, 21.326], [0.557, 3.809, 20.283], [5.488, 9.36, 14.252], [3.953, 1.596, 16.752], [5.804, 9.82, 21.795], [7.462, 5.154, 13.996], [0.481, 8.955, 19.605], [7.477, 5.75, 17.467], [9.194, 8.033, 19.194], [5.818, 2.847, 20.771], [2.301, 8.151, 22.935], [5.284, 5.699, 13.662], [7.286, 9.011, 19.308], [0.622, 1.256, 20.556], [9.308, 7.244, 21.129], [9.298, 9.815, 21.809], [2.289, 8.078, 19.234], [5.733, 4.606, 17.716], [2.064, 7.802, 15.326], [3.851, 0.829, 14.34], [9.457, 7.576, 15.187], [0.38, 8.753, 16.057], [6.314, 9.851, 17.214], [2.05, 2.203, 14.73], [0.473, 7.687, 13.606], [0.297, 1.108, 11.33], [9.306, 7.119, 17.394], [3.801, 6.467, 15.56], [0.837, 3.73, 13.917], [9.338, 1.904, 18.883], [9.135, 7.428, 10.56], [6.898, 10.268, 15.297], [0.424, 0.144, 14.906], [0.598, 6.282, 15.65], [2.554, 4.888, 13.885], [2.873, 8.014, 12.936], [6.202, 1.658, 12.017], [5.913, 1.486, 14.987], [5.013, 7.861, 12.749]]}, "run_times": ["melt and quench of 2 cells with the learned potential PET-MAD, 64 runs (166 atoms): 3,130 to 5,239 s each on 4 vCPUs (AMD EPYC, Intel Xeon).", "r²SCAN relaxation in VASP, 128 runs (166 atoms): 823 to 12,157 s each on 16 vCPUs (AMD EPYC, Intel Xeon).", "HSE06 single point in VASP, 4 runs (166 atoms): 1,653 to 2,322 s each on 16 vCPUs (AMD EPYC, Intel Xeon)."]}